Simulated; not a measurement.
{"formula": "NaNH2", "space_group": "Fddd", "property": "electronic permittivity and Born charges", "method": {"name": "HSE06 perturbation theory, with the ions held, on the structure from r²SCAN", "program": "dft", "known_error": "In our tests of HSE06 on 19 crystals without moments, the electronic permittivity was typically 2% from the measured one, and at worst 35% too low, but no tested crystal was molecular or hydrogen-bonded."}, "notes": ["The indices and the reflectance, at normal incidence, hold well below the gap and above the vibrations, and the polarisability is by Clausius and Mossotti's relation. A single permittivity is a mean over directions, and the single index and the reflectance follow from the mean electronic permittivity. The principal indices are listed lowest first, and the birefringence is their spread.", "Tensors have x along a and y in the plane of a and b, and a Born tensor is that of the atom at its site's listed position, with a row for each direction of the field.", "The structure's stability wasn't tested in HSE06.", "The remaining notes are on the crystal's structure and ground state.", "The gap in r²SCAN is typically 20 to 30% too narrow, by our tests."], "structure": {"origin_choice": 2, "cell": {"a": 7.846, "b": 9.015, "c": 10.182}, "sites": [["Na", "16g", 0.125, 0.125, 0.2721], ["N", "16e", 0.3661, 0.125, 0.125], ["H", "32h", 0.051, 0.3399, 0.8039]], "relaxed_in": "r²SCAN", "starting_structure": "a measured one, of the deuterated compound, from the Crystallography Open Database"}, "values": {"electronic_permittivity": 2.29, "refractive_index": 1.51, "principal_refractive_indices": [1.469, 1.504, 1.569], "birefringence": 0.1, "reflectance_below_the_gap": 0.042, "electronic_polarisability_Å3_per_formula_unit": 3.24, "electronic_permittivity_tensor": [[2.26, 0, 0], [0, 2.46, 0], [0, 0, 2.16]], "born_charges_e": [{"site": "Na", "mean": 0.96, "tensor": [[1.0, 0, 0], [0, 0.91, 0], [0, 0, 0.98]]}, {"site": "N", "mean": -1.1, "tensor": [[-0.91, 0, 0], [0, -1.36, 0.15], [0, 0.15, -1.04]]}, {"site": "H", "mean": 0.07, "tensor": [[-0.04, -0.07, -0.15], [-0.08, 0.22, -0.08], [-0.19, -0.08, 0.03]]}]}, "ground_state": {"method": "r²SCAN", "program": "dft", "energy_above_hull_meV_per_atom": 0, "magnetic_order": "none"}, "run_times": {"this_property": ["HSE06 single point (16 atoms, 3×3×3 k-mesh): 13 s on 16 vCPUs (Intel Xeon).", "HSE06 DFPT permittivity and Born charges with their ground state (16 atoms, 3×3×3 k-mesh, 4×4×4 k-mesh for the field's response in a reduced basis, 2×2×2 k-mesh for the exact exchange in that response): 12 min on 16 vCPUs (AMD EPYC).", "Together these used 3.4 vCPU-hours."]}}